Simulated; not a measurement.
{"formula": "K2Zn(CN)4", "space_group": "Fd-3m", "property": "relaxed structure and ground state", "method": {"name": "optB86b-vdW", "program": "VASP 6.6.1", "in_general": "The crystal is relaxed with density functional theory in VASP, a plane-wave PAW code, using optB86b-vdW, a nonlocal van der Waals functional, with spin. DFT starts from a learned potential's guess (PET-MAD or PET-OMat) where that lies near the starting structure, and from the starting structure too where the guess goes far. A few collinear magnetic orders are tried wherever a moment survives, and the relaxation keeps the starting symmetry unless such an order lowers it. All this is at 0 K, for perfectly ordered crystals, without zero-point energy, spin–orbit coupling or a Hubbard U. VASP gives the energies, forces and stresses, and our own optimiser moves the atoms and the cell, with the stress corrected for the finite cutoff."}, "values": {"volume_Å3_per_atom": 22.07, "density_g_per_cm3": 1.69, "formation_energy_eV_per_atom": -0.173, "band_gap_eV": 6.01, "least_direct_gap_eV": 6.09, "magnetic_order": "none"}, "structure": {"origin_choice": 2, "cell": {"a": 12.477}, "sites": [["K", "16c", 0, 0, 0], ["Zn", "8b", 0.375, 0.375, 0.375], ["C", "32e", 0.2825, 0.2825, 0.2825], ["N", "32e", 0.2284, 0.2284, 0.2284]], "relaxed_in": "optB86b-vdW", "starting_structure": "a calculated one from the Materials Project", "before_relaxation": {"space_group": "Fd-3m", "origin_choice": 2, "cell": {"a": 12.698}, "sites": [["K", "16c", 0, 0, 0], ["Zn", "8b", 0.375, 0.375, 0.375], ["C", "32e", 0.2835, 0.2835, 0.2835], ["N", "32e", 0.2301, 0.2301, 0.2301]]}}, "notes_on_the_results": {"notes": ["Relaxed K₂Zn(CN)₄: space group Fd-3m, 22 atoms in the primitive cell, 22.07 Å³ per atom, 1.69 g/cm³", "Neighbours: K has 6 N at 2.88 Å [KN₆ octahedron, angles 79 to 101°]. Zn has 4 C at 2.00 Å [ZnC₄ tetrahedron]. C has 1 N at 1.17 Å and 1 Zn at 2.00 Å (N–C–Zn 180°). N has 1 C at 1.17 Å and 3 K at 2.88 Å.", "Formation energy: −0.173 eV per atom, from bcc K (space group Im-3m), hcp Zn (space group P6_3/mmc), graphite (space group P6_3/mmc) and N₂ molecules.", "Magnetism: no moments survive from a start with parallel spins.", "Band gap (optB86b-vdW): 6.01 eV, indirect, from X to Γ. The least direct gap is 6.09 eV, at X."]}, "run_times": {"this_calculation": ["The learned potential PET-MAD, first guess at the structure, which DFT may not use (22 atoms): 9 s on 4 vCPUs (AMD EPYC).", "VASP, optB86b-vdW single point, 2 runs (22 atoms): 43 s (2×2×2 k-mesh, spin-polarised, light settings) and 75 s (4×4×4 k-mesh) on 32 vCPUs (AMD EPYC).", "The learned potential PET-OMat, finite-difference Hessian to precondition DFT's relaxation (22 atoms): 17 s on 4 vCPUs (AMD EPYC).", "VASP, optB86b-vdW relaxation (22 atoms, 2×2×2 k-mesh, 4 steps): 2.6 min on 32 vCPUs (AMD EPYC).", "VASP, optB86b-vdW single point with band energies (22 atoms, 3×3×3 k-mesh, bands at 51 k-points): 3.4 min on 32 vCPUs (AMD EPYC).", "Together these used 4.3 vCPU-hours."]}}